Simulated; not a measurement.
{"formula": "CdSO3", "space_group": "R-3", "property": "spin–orbit splittings at the band edges", "method": {"name": "r²SCAN with spin–orbit coupling", "program": "dft", "known_error": "In our tests on 11 semiconductors with no atom heavier than tellurium, r²SCAN's split-off energies were typically 5% under the measured ones (in Carrier and Wei, arXiv:cond-mat/0403409), while its gaps are usually too narrow, and its spin splittings have had only one test against measurement (Sakano et al., arXiv:1205.3005)."}, "notes": ["The bands, and so the gap, were made self-consistent with spin–orbit coupling, with no atom moved.", "The crystal has an inversion, which with time reversal keeps every level twofold, so no band's spins are split.", "Coordinates of k are in the reciprocal axes of the conventional cell.", "The remaining notes are on the crystal's structure and ground state.", "The gap in r²SCAN is typically 20 to 30% too narrow, by our tests."], "values": {"r²SCAN_gap_without_the_coupling_eV": 3.68, "r²SCAN_gap_with_the_coupling_eV": 3.68, "valence_top_at": "zone-boundary point k = (0.5, 0, 0.5)", "conduction_bottom_at": "Γ", "valence_spin_splitting_meV": 0, "valence_spin_splitting_coefficient_α_eV_Å": 0, "conduction_spin_splitting_meV": 0, "conduction_spin_splitting_coefficient_α_eV_Å": 0}, "structure": {"cell": {"a": 13.352, "c": 8.318}, "sites": [["Cd", "18f", 0.046, 0.2672, 0.0945], ["S", "18f", 0.0158, 0.1735, 0.6947], ["O", "18f", 0.0126, 0.7331, 0.3588], ["O", "18f", 0.0283, 0.8542, 0.1298], ["O", "18f", 0.0927, 0.5743, 0.3824]], "relaxed_in": "r²SCAN", "starting_structure": "a calculated one from the Materials Project"}, "ground_state": {"method": "r²SCAN", "program": "dft", "energy_above_hull_meV_per_atom": 110, "magnetic_order": "none"}, "notes_on_the_results": {"notes": ["Without the coupling, the valence edge at the zone-boundary point k = (0.5, 0, 0.5) has three levels within 286 meV. With it, the second pair of levels there lies 127 meV lower than the first, and the third 286 meV lower. The closest fit to one threefold level has a split-off energy of under 1 meV. That doesn't count as a value, since unrelated levels can fit so small an energy by chance.", "Without the coupling, the conduction edge isn't a threefold level that lies clear of the other bands, so it gets no split-off energy."]}, "run_times": {"this_property": ["r²SCAN+SOC single point with band energies (30 atoms, 3×3×3 k-mesh, with a search for the band edges over many further k-points): 16 s on 16 vCPUs (AMD EPYC)."]}}